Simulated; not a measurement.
{"step": "CH3C(O)O* → CH3CO* + O*", "face": "Ir(111)", "about": "Part of a network of reactions for the thermal atomic layer deposition of Ir on itself. The slab was cut from the crystal at rev-vdW-DF2's lattice (a = 3.859 Å), and is 11.1 Å thick, with its lowest 67% of atoms held. In rev-vdW-DF2's tests of this slab with Cl, CO and an adatom, a finer k-mesh than the energies' moved an energy of adsorption by up to 0.02 eV (1.0%), a wider cell (where the site was the same) by 0.05 eV (2.3%), and more held layers by 0.06 eV (2.9%), where the percentages are of those energies' mean size.", "method": "Plane-wave PAW DFT in our DFT code. rev-vdW-DF2 made the structures and vibrations, from starts that learned potentials proposed, and r²SCAN+rVV10, optB88-vdW and RPBE are single points on those structures. optB88-vdW is close kin to rev-vdW-DF2, so their agreement shows little, and RPBE has no dispersion, so it binds large fragments too weakly. A star marks what is adsorbed. Each fragment is alone in its cell on a clean face, where a film that grows is crowded and rough. Energies are electronic, with no zero-point energy unless they say so. The slab is Ir96, with its lowest 64 atoms held, in a cell of 1.03 nm² by 30 Å, with a dipole correction. Its k-mesh is 2×2 shifted for structures and 3×3 shifted for energies, which are extrapolated from a Gaussian smearing of 0.2 eV. Each energy had a search for lower electronic states. rev-vdW-DF2's also tested for a magnet, and the other methods have spin only where it found one. Wavenumbers are with the slab held still, so by the reduced mass the stretch of a bond to one of its atoms is too low, by up to about half where that atom is much the lighter. Reactants and products are each at their lowest found, and apart, from runs that aren't among those timed here. Atoms count as bonded within 1.22 times the sum of their covalent radii plus 0.1 Å, and hollows of different stacking aren't told apart.", "search": "The learned potential PET-MAD began 18 scans and 40 guesses with the bonds half made, and refined the lowest, which it also tried at 24 other places. Another learned potential climbed from 32 copies of the lowest tops. DFT tried 3 of the lowest paths, and a lower one may exist. Moves between sites and conformers are taken to be faster than the step. One calculator jumped between all these structures, which is the likely cause of any warning on its trajectory's energy.", "known_errors": ["Against 15 barriers of small molecules on Ru, Rh, Ir and NiAl, derived from measurements (three are those of functionals that match molecular beams, one of them RPBE), the mean absolute error was 0.41 eV (46% of the mean size) in rev-vdW-DF2, 0.50 (55%) in r²SCAN+rVV10, 0.35 (39%) in optB88-vdW and 0.16 (18%) in RPBE. On average rev-vdW-DF2 put the 7 from the gas 0.56 eV (77%) too low, the 5 splittings on the surface 0.29 eV (31%) too low and the 3 recombinations 0.28 eV (22%) too high. In rev-vdW-DF2, 29 differences between them of over 0.2 eV (0.87 on average) were 58% off, and 86% had the right sign. So rev-vdW-DF2 missed our pass mark (0.2 eV and 25%, with differences under 50% off and 85% right in sign). RPBE met it. Trends between faces are barely tested. No measured case had a halogen, a precursor or a large ligand, or was on Mo or a silicide.", "A random 162 steps were searched again on PET-MAD alone, about three times as hard and from another seed. In rev-vdW-DF2 its top was over 0.1 eV lower (about 14% of a typical barrier) in 24, and that much higher in 11. Only 10 of the lower ones were converged saddles that lead to the products, and those were at most 0.5 eV lower.", "As a test of the program alone, VASP made r²SCAN+rVV10 single points on the same structures for 1099 steps of smaller fragments without spin. Its barriers differed from our DFT code's by a mean 0.004 eV (0.6% of their mean size), and by at most 0.03."], "outcome": "The top is a saddle that was converged on DFT's forces, with a negative curvature along its mode. DFT relaxations from its two sides gave the structures before and after it. Those could stop at 0.05 eV/Å, so either may be a shelf and no true minimum.", "top_above_the_reactants_eV": {"rev-vdW-DF2": 1.36, "r²SCAN+rVV10": 1.41, "optB88-vdW": 1.41, "RPBE": 1.67, "range": "0.31 eV, 21% of their mean size (0.05 eV without RPBE)"}, "reaction_energy_eV": {"rev-vdW-DF2": 0.36, "r²SCAN+rVV10": 0.37, "optB88-vdW": 0.38, "RPBE": 0.57, "range": "0.21 eV, 50% of their mean size (0.02 eV without RPBE)", "signs": "agree"}, "rates": {"about": "By transition-state theory, at kT/h over the highest in free energy of the top and the two sides, with no tunnelling, diffusion or count of equivalent paths. Where two fragments meet, a constant is per site, and is to be multiplied by both coverages. The adsorbate's atoms vibrate harmonically on a rigid slab, with imaginary modes and those under 50 cm⁻¹ raised to that, which understates the entropy of what is loosely bound.", "°C": [200, 300, 400], "forward": {"rev-vdW-DF2_zero_point_change_to_the_top_eV": -0.08, "rev-vdW-DF2_prefactor_over_the_top_at_300_°C_per_s": "9.3e+11", "log10_rate_constant_per_s": {"rev-vdW-DF2": [-1.8, 0.6, 2.4], "r²SCAN+rVV10": [-2.3, 0.2, 2.0], "optB88-vdW": [-2.3, 0.2, 2.0], "RPBE": [-5.1, -2.0, 0.1], "range": [3.3, 2.6, 2.3], "range_without_RPBE": [0.5, 0.4, 0.4]}}, "backward": {"rev-vdW-DF2_zero_point_change_to_the_top_eV": -0.01, "rev-vdW-DF2_prefactor_over_the_top_at_300_°C_per_s": "1.8e+12", "log10_rate_constant_per_s": {"rev-vdW-DF2": [1.7, 3.5, 4.8], "r²SCAN+rVV10": [1.3, 3.2, 4.6], "optB88-vdW": [1.4, 3.3, 4.6], "RPBE": [0.6, 2.7, 4.1], "range": [1.1, 0.8, 0.7], "range_without_RPBE": [0.4, 0.3, 0.2]}}}, "in_rev-vdW-DF2": {"apart": {"CH3C(O)O*": "O to 1 Ir (×2)", "CH3CO*": "C to 1 Ir; O to 1 Ir", "O*": "O to 3 Ir"}, "along_the_path": {"before": {"eV_against_the_top_on_the_structures_mesh": -1.34, "parting_C5–O7_Å": 1.27, "bonded": "O to 1 Ir (×2)"}, "top": {"eV_against_the_top_on_the_structures_mesh": 0.0, "parting_C5–O7_Å": 1.69, "bonded": "C to 1 Ir; O to 1 Ir; O to 3 Ir"}, "after": {"eV_against_the_top_on_the_structures_mesh": -0.99, "parting_C5–O7_Å": 3.74, "bonded": "C to 1 Ir; O to 1 Ir; O to 3 Ir"}}, "at_the_top": {"bonds_to_the_slab_Å": {"C5–Ir(s)": [2.07], "O6–Ir(s)": [2.12], "O7–Ir(s)": [2.06, 2.19, 2.34]}, "own_bonds_Å": {"C1–H2": 1.1, "C1–H3": 1.1, "C1–H4": 1.1, "C1–C5": 1.5, "C5–O6": 1.28, "C5–O7": 1.69}, "bader_charge_e": -0.79, "bader_charges_e": {"C1": 0.05, "H2": 0.04, "H3": 0.04, "H4": 0.04, "C5": 0.84, "O6": -1.04, "O7": -0.78}, "work_function_eV": {"clean": 5.75, "with_it": 5.25}, "d_band_centre_of_the_bonded_atoms_when_clean_eV": -2.13, "largest_move_of_a_slab_atom_Å": 0.17, "wavenumbers_cm-1": "377i 122 151 184 190 260 310 356 477 512 600 940 993 1065 1331 1343 1412 1415 2950 3018 3057", "structure_Å": "C1 0.00 0.00 3.26; H2 -0.27 -1.06 3.16; H3 -0.92 0.59 3.41; H4 0.66 0.14 4.14; C5 0.69 0.50 2.03; O6 1.30 1.63 2.07; O7 1.70 -0.74 1.49; Ir(s) 0.12 -0.09 0.13; Ir(s) 1.56 2.25 0.05; Ir(s) 1.58 -2.55 0.02; Ir(s) 3.02 -0.14 0.03"}}, "run_times": ["a search for a fragment's poses with the learned potential PET-MAD (103 atoms): 243 s on 16 vCPUs (AMD EPYC).", "a search for a step's saddles with the learned potential PET-MAD (103 atoms): 1,187 s on 16 vCPUs (AMD EPYC).", "rev-vdW-DF2 search for a saddle and its ends in our DFT code, with the learned potential PET-MAD choosing the steps, 2 runs (103 atoms): 947 to 1,106 s each on 16 vCPUs (AMD EPYC).", "rev-vdW-DF2 relaxation of a slab in our DFT code (96 atoms): 58 s on 16 vCPUs (AMD EPYC).", "rev-vdW-DF2 single point on a slab in our DFT code, with a search for lower electronic states, 3 runs (96 to 103 atoms): 37 to 481 s each on 16 vCPUs (AMD EPYC).", "r²SCAN+rVV10 single point on a slab in our DFT code, with a search for lower electronic states, 2 runs (96 to 103 atoms): 276 to 360 s each on 16 vCPUs (AMD EPYC).", "optB88-vdW single point on a slab in our DFT code, with a search for lower electronic states, 2 runs (96 to 103 atoms): 70 to 84 s each on 16 vCPUs (AMD EPYC).", "RPBE single point on a slab in our DFT code, with a search for lower electronic states, 2 runs (96 to 103 atoms): 52 to 66 s each on 16 vCPUs (AMD EPYC).", "searches for saddles and their ends with a learned potential, and not DFT (103 atoms): 16 s on one shared H100.", "rev-vdW-DF2 force constants of an adsorbate by finite differences in our DFT code, 2 runs (103 atoms): 393 to 699 s each on 16 vCPUs (AMD EPYC)."]}